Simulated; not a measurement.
{"formula": "Co2AlSi", "space_group": "P4/mmm", "property": "electric field gradients and quadrupole couplings", "method": {"name": "r²SCAN", "program": "dft", "known_error": "In our tests on 74 crystals, none a known magnet or with a U, 83 quadrupole couplings lay typically 10% from the measured ones, but small ones can be far off, and in four salts with nearly degenerate d orbitals Fe's Mössbauer splittings were mostly 1.6 to 3 times too large."}, "notes": ["The gradients are for atoms at rest. Vzz is the tensor's principal value of largest size. A coupling is the size of eQVzz/h, for the isotope's tabulated quadrupole moment Q (Stone, IAEA, INDC(NDS)-0833, 2021).", "The gradients are those of the magnetic state, whose order, uneven filling of the orbitals or slight distortion can give a site a gradient or an asymmetry that the structure's symmetry forbids. Where it makes a site's atoms differ, the largest is given. An NQR line leaves out the hyperfine field of that order, which would split it.", "The remaining notes are on the crystal's structure and ground state.", "r²SCAN puts the magnetic metals Cr, Fe and Co too low in energy beside many of their compounds, so one that has been made can seem unstable, most of all where that element is among its competing phases.", "r²SCAN can give a metal moments that are too large, or that the real one lacks, and can choose the wrong order."], "caution": "Some of these results are doubtful; see the notes after them.", "values": {"sites": {"Co": {"Vzz_1e21_V_per_m2": -1.5, "asymmetry": 0.1, "isotope": "59Co", "quadrupole_coupling_size_MHz": 15.3, "highest_NQR_line_MHz": 3.27}, "Al": {"Vzz_1e21_V_per_m2": -1.12, "asymmetry": 0.0, "Vzz_axis": "along c", "isotope": "27Al", "quadrupole_coupling_size_MHz": 3.96, "highest_NQR_line_MHz": 1.19}, "Si": {"Vzz_1e21_V_per_m2": 1.36, "asymmetry": 0.0}}}, "structure": {"cell": {"a": 3.93, "c": 2.801}, "sites": [["Co", "2e", 0, 0.5, 0.5], ["Al", "1a", 0, 0, 0], ["Si", "1c", 0.5, 0.5, 0]], "relaxed_in": "r²SCAN", "starting_structure": "a calculated one from the Alexandria database"}, "ground_state": {"method": "r²SCAN", "program": "dft", "energy_above_hull_meV_per_atom": 9, "magnetic_order": "ferromagnetic"}, "notes_on_the_results": {"notes": ["By Löwdin's projections, Al's p orbital along the axis of Vzz holds 0.85 electrons, and the two across it 0.79 each on average. These counts move charge from anions to cations, so they compare only between sites with like neighbours, and to about 0.03 electron. In our tests an imbalance of under 0.2 electron followed the gradient poorly.", "At Co and Si, a coarser mesh of k-points may change the gradient by up to a quarter, or by 0.04 × 10²¹ V/m² where it is small.", "The remaining notes are on the crystal's structure and ground state.", "The crystal lies 9 meV per atom above another structure of this formula, one built by analogy with a form of Fe₂AlSi, in space group Fm-3m."]}, "run_times": {"this_property": ["r²SCAN single point with electric field gradients, 2 runs (4 atoms, spin-polarised): 26 s (9,000 k-points) and 54 s (21,952 k-points) on 16 vCPUs (AMD EPYC).", "r²SCAN single point (4 atoms, 4,608 k-points, spin-polarised): 69 s on 4 vCPUs (AMD EPYC).", "Together these used 26 vCPU-minutes."]}}